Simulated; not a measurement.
{"formula": "Cd2Ru2O7", "space_group": "Fd-3m", "property": "Bader charges", "method": {"name": "r²SCAN, with Bader's analysis of the density", "program": "our DFT code", "known_error": "In our tests on over 100 crystals, our DFT code's and VASP's mean charges of an element differed by 0.01 e in the median, and by about 0.3 e at most, in perchlorates, where our DFT code's match a calculation with all the electrons."}, "notes": ["Sites are numbered by element in the order of the structure's list, and are given only where an element's atoms differ by 0.05 e or more.", "A Bader charge is not an oxidation state: in a salt it's usually smaller, and in an alloy it also counts how the atoms share the space.", "Our own script averages the atoms' charges, and gives any maximum of the density on a bond between two like atoms of a non-metal or metalloid to those atoms.", "The remaining notes are on the crystal's structure and ground state.", "r²SCAN can choose the wrong magnetic order, or give one to a crystal that really has none."], "caution": "The crystal's structure or ground state is in some doubt; see the notes after the results.", "structure": {"origin_choice": 2, "cell": {"a": 10.135}, "sites": [["Cd", "16c", 0, 0, 0], ["Ru", "16d", 0.5, 0.5, 0.5], ["O", "8a", 0.125, 0.125, 0.125], ["O", "48f", 0.4301, 0.125, 0.125]], "relaxed_in": "r²SCAN", "starting_structure": "a calculated one from the Materials Project"}, "values": {"mean_charges_e": {"Cd": 1.37, "Ru": 2.18, "O": -1.01}, "charges_of_unlike_sites_e": {"O1": -1.13, "O2": -0.99}, "mean_basin_volumes_Å3": {"Cd": 14.4, "Ru": 9.7, "O": 11.7}}, "ground_state": {"method": "r²SCAN", "program": "our DFT code", "energy_above_hull_meV_per_atom": 0, "magnetic_order": "antiferromagnetic"}, "notes_on_the_results": {"notes": ["The remaining notes are on the crystal's structure and ground state.", "In its magnetic order, a distortion shifts atoms by up to 0.06 Å, which is averaged out in the structure that is given.", "Without a U, the gap in r²SCAN of a compound with moments on an open d shell can be several times too narrow.", "The ground state leaves out spin–orbit coupling, which is strong on Ru, and can change or remove the moments, and with them the order and any gap."]}, "run_times": {"this_property": ["Our DFT code, r²SCAN single point with Bader charges (44 atoms, 72 k-points, spin-polarised): 2.1 min on 16 vCPUs (AMD EPYC)."]}}